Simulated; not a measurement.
{"formula": "FeB", "space_group": "Cmcm", "property": "core-level shift in X-ray photoemission", "of": {"line": "B 1s", "reference": "ZrB₂, in space group 191"}, "method": {"name": "r²SCAN without spin–orbit coupling, with a core electron lifted to the Fermi level on one atom in a supercell of 64 atoms, and the valence electrons relaxed (ΔSCF). Our own script subtracts the reference crystal's result", "program": "VASP 6.6.1", "known_error": "Our only tests on magnets were ten lines of Fe, Co, Ni, NiO, Co₃Sn₂S₂, CuBi₂O₄ and VN (to which r²SCAN gives moments), of which divalent Cu's lay 1.5 eV below the measured one, and the others from 0.7 below to 0.4 above, while in ionic oxides without moments most lines were about 1 eV too high."}, "notes": ["The spins were started in the crystal's ferromagnetic order. The reference, ZrB₂, is calculated with no moments allowed, so any shift includes what the moments themselves do.", "A positive shift is a higher binding energy than the reference's. The initial-state part is from the level's depth in the ground state, and the screening part is positive where the hole is screened less well than in the reference. Satellites, vibrations and surfaces are left out.", "The level's depth is from the crystal's own cell, and the screening part from two runs of the supercell with the same settings, with the hole and without. There the hole's atom is a species of its own, and the others may have softer PAW files.", "The reference was calculated at its measured structure.", "The remaining notes are on the crystal's structure and ground state.", "r²SCAN can give a metal moments that are too large, or that the real one lacks, and can choose the wrong order."], "structure": {"cell": {"a": 2.905, "b": 7.593, "c": 2.922}, "sites": [["Fe", "4c", 0, 0.1457, 0.25], ["B", "4c", 0, 0.4336, 0.25]], "relaxed_in": "r²SCAN", "starting_structure": "a calculated one from the Materials Project"}, "values": {"binding_energy_from_the_fermi_level_eV": 188.09, "binding_energy_shift_eV": 0.19, "initial_state_part_eV": 0.43, "screening_part_eV": -0.24, "counted_from": "the Fermi level", "reference_counted_from": "the Fermi level"}, "ground_state": {"method": "r²SCAN", "program": "our DFT code", "energy_above_hull_meV_per_atom": 0, "magnetic_order": "ferromagnetic"}, "run_times": {"this_property": ["VASP, r²SCAN ground state with its core levels, 2 runs: 29 s (3 atoms, 8,379 k-points) and 5.4 min (4 atoms, 6,912 k-points, spin-polarised) on 16 vCPUs (AMD EPYC).", "VASP, r²SCAN ΔSCF core-level binding energy from a ground state and a core-hole run, 2 runs: 12 min (81 atoms, 48 k-points) and 23 min (64 atoms, 4×4×4 k-mesh, spin-polarised) on 16 vCPUs.", "Together these used 11 vCPU-hours.", "Its runs, timed or not, include those on its reference."]}}